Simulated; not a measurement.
{"formula": "MgNi15Al4", "space_group": "P4/mmm", "property": "Bader charges", "method": {"name": "r²SCAN, with Bader's analysis of the density", "program": "our DFT code", "known_error": "In our tests on over 100 crystals, our DFT code's and VASP's mean charges of an element differed by 0.01 e in the median, and by about 0.3 e at most, in perchlorates, where our DFT code's match a calculation with all the electrons."}, "notes": ["Sites are numbered by element in the order of the structure's list, and are given only where an element's atoms differ by 0.05 e or more.", "A Bader charge is not an oxidation state: in a salt it's usually smaller, and in an alloy it also counts how the atoms share the space.", "Our own script averages the atoms' charges, and gives any maximum of the density on a bond between two like atoms of a non-metal or metalloid to those atoms.", "Electrons between the atoms, as in an electride, count as an atom's unless the density has a maximum there.", "The remaining notes are on the crystal's structure and ground state.", "r²SCAN can give a metal moments that are too large, or that the real one lacks, and can choose the wrong order."], "structure": {"cell": {"a": 3.544, "c": 17.684}, "sites": [["Mg", "1a", 0, 0, 0], ["Ni", "1c", 0.5, 0.5, 0], ["Ni", "2e", 0, 0.5, 0.5], ["Ni", "2h", 0.5, 0.5, 0.2032], ["Ni", "2h", 0.5, 0.5, 0.4011], ["Ni", "4i", 0, 0.5, 0.1047], ["Ni", "4i", 0, 0.5, 0.3018], ["Al", "2g", 0, 0, 0.2025], ["Al", "2g", 0, 0, 0.4009]], "relaxed_in": "r²SCAN", "starting_structure": "a calculated one from the Alexandria database"}, "values": {"mean_charges_e": {"Mg": 1.59, "Ni": -0.65, "Al": 2.04}, "charges_of_unlike_sites_e": {"Ni1": -0.57, "Ni2": -0.69, "Ni3": -0.65, "Ni4": -0.65, "Ni5": -0.61, "Ni6": -0.69}, "mean_basin_volumes_Å3": {"Mg": 4.7, "Ni": 13.2, "Al": 5.0}}, "ground_state": {"method": "r²SCAN", "program": "our DFT code", "energy_above_hull_meV_per_atom": 19, "magnetic_order": "ferromagnetic"}, "run_times": {"this_property": ["Our DFT code, r²SCAN single point with Bader charges (20 atoms, 1,014 k-points, spin-polarised): 89 s on 16 vCPUs (AMD EPYC)."]}}